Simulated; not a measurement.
{"formula": "CsNa2InBr6", "space_group": "R3", "property": "spin–orbit splittings at the band edges", "method": {"name": "r²SCAN with spin–orbit coupling", "program": "dft", "known_error": "In our tests on 11 semiconductors with no atom heavier than tellurium, r²SCAN's split-off energies were typically 5% under the measured ones (in Carrier and Wei, arXiv:cond-mat/0403409), while its gaps are usually too narrow, and its spin splittings have had only one test against measurement (Sakano et al., arXiv:1205.3005)."}, "notes": ["The bands, and so the gap, were made self-consistent with spin–orbit coupling, with no atom moved.", "Coordinates of k are in the reciprocal axes of the conventional cell.", "The remaining notes are on the crystal's structure and ground state.", "The gap of a halide in r²SCAN+rVV10 is typically 25 to 35% too narrow, by our tests."], "values": {"r²SCAN_gap_without_the_coupling_eV": 3.11, "r²SCAN_gap_with_the_coupling_eV": 2.97, "valence_top_at": "near k = (0, 0, 1.25)", "conduction_bottom_at": "Γ", "valence_spin_splitting_meV": 13, "valence_spin_splitting_coefficient_α_eV_Å": 0.08, "conduction_spin_splitting_meV": 0, "conduction_spin_splitting_coefficient_α_eV_Å": "under 0.05"}, "structure": {"cell": {"a": 7.434, "c": 20.443}, "sites": [["Cs", "3a", 0, 0, 0], ["Na", "3a", 0, 0, 0.2081], ["Na", "3a", 0, 0, 0.7348], ["In", "3a", 0, 0, 0.5466], ["Br", "9b", 0.0122, 0.3097, 0.473], ["Br", "9b", 0.1231, 0.7776, 0.2967]], "relaxed_in": "r²SCAN+rVV10", "starting_structure": "a calculated one from the Alexandria database"}, "ground_state": {"method": "r²SCAN+rVV10", "program": "dft", "energy_above_hull_meV_per_atom": 67, "magnetic_order": "none"}, "notes_on_the_results": {"notes": ["Without the coupling, neither edge is a threefold level that lies clear of the other bands, so no split-off energy is given.", "Spins at the valence edge: the band's two branches lie 13 meV apart. The edge lies 0.077 Å⁻¹ from the zone-boundary point k = (0, 0, 1.5), where time reversal makes them meet, and 3.2 meV higher than the band there. Near that point they part by 2αk, with a linear coefficient α of 0.08 eV Å along [0 0 1] and next to nothing across it. The spins keep mostly to one axis, along [0 0 1]. Their component along it makes up 100% of their squared length, with each direction of k weighted by its splitting squared. Rashba's pattern makes up 0% of the spins' squared length, with the same weights.", "Spins at the conduction edge: the band's two branches lie within 1 meV of each other. Near Γ they have no splitting that is linear in k, or one with a coefficient under 0.05 eV Å. The fit gives about 0.028, which is too small to be resolved here."]}, "run_times": {"this_property": ["r²SCAN single point, 2 runs (10 atoms): 17 s (3×3×3 k-mesh) and 20 s (5×5×5 k-mesh) on 4 vCPUs (Intel Xeon).", "r²SCAN single point with band energies, 2 runs (10 atoms, 3×3×3 k-mesh): 18 s (bands at 6 k-points) and 47 s (bands at 51 k-points) on 4 vCPUs (Intel Xeon).", "r²SCAN+SOC single point with band energies (10 atoms, 3×3×3 k-mesh, with a search for the band edges over many further k-points): 46 s on 16 vCPUs (Intel Xeon).", "Together these used 19 vCPU-minutes."]}}